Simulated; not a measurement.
{"formula": "Li2PbO3", "space_group": "C2/c", "property": "Seebeck coefficient against doping and temperature", "of": {"carriers": "holes"}, "method": {"name": "Boltzmann equation at a constant relaxation time, on HSE06's bands with spin–orbit coupling, as our own script fitted them to its levels and r²SCAN's", "program": "The DFT code and BoltzTraP2 26.3.1", "known_error": "In our only tests with gaps over 1 eV in r²SCAN, on three oxides and TiCoSb, whose gaps reach 2.2 eV, it fell short of all 14 measured coefficients, typically by a third."}, "notes": ["BoltzTraP2 interpolated the bands from 407 k-points that symmetry leaves distinct, and misses further points near the edges by about 5 meV.", "Each mass is that of one parabolic band with as many holes and the same conductivity or Seebeck coefficient.", "The values without an axis are for grains of all orientations side by side. In so low a symmetry the axes are the conductivity's principal ones, which are found anew at each doping and temperature.", "While one sign of carrier conducts, the coefficient depends on how the relaxation time changes with energy, and not on its length. The second set of values has scattering in proportion to the density of states, which in doped crystals missed measurements by more, nearly always falling short, and sometimes had the wrong sign.", "Doping only moves the Fermi level in the static crystal's bands, which is crude at 10²¹ per cm³. Phonon drag and polarons are left out, and whether the crystal can be so doped or so heated isn't calculated.", "The remaining notes are on the crystal's structure and ground state.", "The gap in r²SCAN is typically 20 to 30% too narrow, by our tests."], "caution": "Some of these results are doubtful; see the notes after them.", "values": {"net_doping_per_cm3": [1e+18, 1e+19, 1e+20, 1e+21], "seebeck_coefficient_microvolt_per_K": {"300 K": [803, 605, 407, 216], "600 K": [873, 674, 476, 279], "900 K": [904, 706, 507, 309]}, "seebeck_coefficient_with_scattering_by_density_of_states_microvolt_per_K": {"300 K": [736, 538, 342, 166], "600 K": [841, 643, 445, 252], "900 K": [888, 689, 491, 294]}, "seebeck_coefficient_by_axis_microvolt_per_K": {"best conducting": {"300 K": [785, 586, 389, 199], "600 K": [860, 662, 463, 266], "900 K": [894, 696, 497, 299]}, "second": {"300 K": [818, 620, 421, 226], "600 K": [879, 681, 482, 284], "900 K": [909, 710, 512, 314]}, "third": {"300 K": [826, 628, 430, 236], "600 K": [886, 688, 490, 291], "900 K": [913, 715, 517, 318]}}, "conductivity_over_relaxation_time_1e18_per_ohm_m_s": {"300 K": [0.0092, 0.092, 0.91, 8.5], "600 K": [0.0067, 0.067, 0.67, 6.5], "900 K": [0.0054, 0.054, 0.54, 5.3]}, "conductivity_over_relaxation_time_by_axis_1e18_per_ohm_m_s": {"best conducting": {"300 K": [0.014, 0.14, 1.3, 12], "600 K": [0.0088, 0.088, 0.87, 8.3], "900 K": [0.0067, 0.067, 0.67, 6.5]}, "second": {"300 K": [0.0078, 0.078, 0.78, 7.5], "600 K": [0.0061, 0.061, 0.61, 6.0], "900 K": [0.0051, 0.051, 0.51, 5.0]}, "third": {"300 K": [0.0062, 0.062, 0.62, 6.0], "600 K": [0.0052, 0.052, 0.52, 5.1], "900 K": [0.0045, 0.045, 0.45, 4.4]}}, "fermi_level_below_the_valence_band_top_eV": {"300 K": [-0.18, -0.12, -0.06, 0.01], "600 K": [-0.42, -0.3, -0.18, -0.06], "900 K": [-0.67, -0.49, -0.32, -0.13]}, "conductivity_mass_in_electron_masses": {"300 K": [3.1, 3.1, 3.1, 3.3], "600 K": [4.2, 4.2, 4.2, 4.3], "900 K": [5.2, 5.2, 5.2, 5.3]}, "seebeck_mass_in_electron_masses": {"300 K": [11, 11, 11, 11], "600 K": [9.4, 9.4, 9.4, 9.2], "900 K": [8.0, 8.0, 8.0, 7.9]}, "highest_power_factor_over_relaxation_time_1e10_W_per_m_K2_s": {"300 K": 40, "600 K": 50, "900 K": 51}, "doping_at_that_power_factor_per_cm3": {"300 K": 1e+21, "600 K": 1e+21, "900 K": 1e+21}, "seebeck_coefficient_at_that_power_factor_microvolt_per_K": {"300 K": 216, "600 K": 279, "900 K": 309}, "gap_of_these_bands_eV": 3.01}, "structure": {"cell": {"a": 5.478, "b": 9.491, "c": 10.162, "beta": 100.23}, "sites": [["Li", "4c", 0.25, 0.25, 0], ["Li", "4e", 0, 0.5849, 0.25], ["Li", "8f", 0.2286, 0.4245, 0.4988], ["Pb", "4e", 0, 0.2488, 0.25], ["Pb", "4e", 0, 0.9162, 0.25], ["O", "8f", 0.121, 0.0819, 0.1287], ["O", "8f", 0.1292, 0.4109, 0.1249], ["O", "8f", 0.131, 0.2463, 0.6285]], "relaxed_in": "r²SCAN", "starting_structure": "a calculated one from the Open Quantum Materials Database"}, "ground_state": {"method": "r²SCAN", "program": "dft", "energy_above_hull_meV_per_atom": 9, "magnetic_order": "none"}, "notes_on_the_results": {"notes": ["The bands are r²SCAN's, corrected by a fit to HSE06's own levels at 50 k-points. Near the edges the fit misses a point that is left out of it by about 11 meV, on average.", "The bands have a gap of 3.01 eV, against a gap of 2.14 eV in r²SCAN with spin–orbit coupling.", "Within 0.3 eV of their top, the valence bands have maxima at the zone-boundary point k = (0, 1, 0) (one valley), at a point near k = (0.36, 1, −0.22) (2 valleys, 0.01 eV lower), at Γ (one valley, 0.02 eV lower), at Γ (one valley, 0.05 eV lower) and further off at other points. Here k is in the reciprocal axes of the conventional cell. Near the valence band's top the fit misses one of HSE06's own levels by 41 meV, so a valley there may be only the fit's, and the holes' masses and coefficients may be well off. Valleys with a barrier of under 15 meV between them count as one.", "The highest power factor is sought among the dopings of 10¹⁷ to 10²¹ per cm³ that give the coefficient the carriers' own sign, and leave the Fermi level within 0.5 eV of the gap. At 300, 600 and 900 K it is still rising at one of those limits.", "The remaining notes are on the crystal's structure and ground state.", "The crystal lies 9 meV per atom above another structure of this formula, one from the Materials Project in space group C2/c too but with its atoms arranged differently."]}, "run_times": {"this_property": ["r²SCAN+SOC single point with band energies, 8 runs (24 atoms, 40 k-points): from 18 s (bands at 47 k-points) to 49 s (bands at 82 k-points) on 16 vCPUs, summing to 3.8 min.", "Gaussian-process model of a hybrid's correction to the bands, 4 runs: 2 to 5 s each on 4 vCPUs (Intel Xeon), summing to 14 s.", "HSE06+SOC single point with band energies, 4 runs (24 atoms, 18 k-points, light settings): from 62 s (bands at 9 k-points) to 2.8 min (bands at 12 k-points) on 16 vCPUs, summing to 9.0 min.", "BoltzTraP2, band interpolation and Boltzmann transport (24 atoms, 20 bands, 407 irreducible k-points): 6 s on 4 vCPUs (Intel Xeon).", "BoltzTraP2, band interpolation and search for valleys (24 atoms, 20 bands, 407 irreducible k-points): 3 s on 4 vCPUs (Intel Xeon).", "Together these used 3.5 vCPU-hours."]}}